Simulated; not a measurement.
{"formula": "Sr2ZnMnO2S2", "space_group": "P3m1", "property": "effective masses", "method": {"name": "r²SCAN without spin–orbit coupling or phonons, as the bare bands' conductivity masses, averaged over each edge's carriers at 300 K", "program": "The DFT code and BoltzTraP2 26.3.1", "known_error": "We have no test on magnets or on bands as narrow as its holes', whose masses depend strongly on the functional, and whose real carriers often hop as small polarons."}, "notes": ["A carrier's mass is the harmonic mean over directions.", "The distance to the next band is the least at one k-point, among the states within 0.1 eV of the edge.", "The masses are averaged over magnetic domains.", "The moments are held in their order, which a real crystal may have lost at 300 K. Another order, even of nearly the same energy, can halve or double a heavy mass.", "Values are capped at 50 mₑ. A heavier mass is only rough, and the interpolation's noise can make it far too light.", "The magnetic cell is 4 times as large as the crystal's primitive cell. That folds the bands, so the next band can be the same one, brought from another wavevector.", "The remaining notes are on the crystal's structure and ground state.", "r²SCAN can choose the wrong magnetic order, or give one to a crystal that really has none."], "caution": "The crystal's structure or ground state is in some doubt; see the notes after the results.", "structure": {"cell": {"a": 3.937, "c": 11.608}, "sites": [["Sr", "1a", 0, 0, 0], ["Sr", "1b", "1/3", "2/3", 0.4961], ["Zn", "1c", "2/3", "1/3", 0.2298], ["Mn", "1c", "2/3", "1/3", 0.7303], ["O", "1c", "2/3", "1/3", 0.0679], ["O", "1c", "2/3", "1/3", 0.5646], ["S", "1a", 0, 0, 0.3029], ["S", "1b", "1/3", "2/3", 0.8066]], "relaxed_in": "r²SCAN", "starting_structure": "a calculated one from the Open Quantum Materials Database"}, "values": {"electron_mass_mₑ": 0.32, "electron_masses_by_direction_mₑ": {"in the ab plane": 0.24, "along c": 0.83}, "electron_density_of_states_mass_mₑ": 0.35, "effective_density_of_conduction_states_at_300_K_per_cm3": 5.1e+18, "distance_to_the_next_conduction_band_of_its_spin_eV": 0.26, "hole_mass_mₑ": 7.4, "hole_masses_by_direction_mₑ": {"in the ab plane": 5.1, "along c": "over 50"}, "hole_density_of_states_mass_mₑ": 6.5, "effective_density_of_valence_states_at_300_K_per_cm3": 4.1e+20, "distance_to_the_next_valence_band_of_its_spin_eV": 0.11}, "ground_state": {"method": "r²SCAN", "program": "dft", "energy_above_hull_meV_per_atom": 23, "magnetic_order": "antiferromagnetic"}, "notes_on_the_results": {"notes": ["Holes: 5.06 mₑ in the ab plane and 130 along c, with a harmonic mean of 7.44. Their density-of-states mass, with all bands and valleys, is 6.46 mₑ. At the edge's own wavevector, the next band of its spin lies 0.17 eV lower. Among the states within 0.1 eV of the edge, that vertical distance falls to about 0.11 eV.", "The remaining notes are on the crystal's structure and ground state.", "A non-collinear magnetic order, of which none was calculated, is likely to be lower.", "In its magnetic order, a distortion shifts atoms by up to 0.02 Å, which is averaged out in the structure that is given.", "Without a U, the gap in r²SCAN of a compound with moments on an open d shell can be several times too narrow."]}, "run_times": {"this_property": ["r²SCAN single point with band energies, 7 runs (32 atoms, 144 k-points, spin-polarised): from 42 s (bands at 1 k-point) to 8.2 min (bands at 320 k-points) on 16 vCPUs (AMD EPYC), summing to 34 min.", "BoltzTraP2, band interpolation and Boltzmann transport (32 atoms, 12 bands, 588 irreducible k-points): 21 s on 4 vCPUs (AMD EPYC).", "Together these used 9.0 vCPU-hours."]}}